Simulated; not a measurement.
{"formula": "Bi2In4S9", "space_group": "P-3c1", "property": "spin–orbit splittings at the band edges", "method": {"name": "r²SCAN with spin–orbit coupling", "program": "dft", "known_error": "In our tests on 11 semiconductors with no atom heavier than tellurium, r²SCAN's split-off energies were typically 5% under the measured ones (in Carrier and Wei, arXiv:cond-mat/0403409), while its gaps are usually too narrow, and its spin splittings have had only one test against measurement (Sakano et al., arXiv:1205.3005)."}, "notes": ["The bands, and so the gap, were made self-consistent with spin–orbit coupling, with no atom moved.", "The crystal has an inversion, which with time reversal keeps every level twofold, so no band's spins are split.", "Coordinates of k are in the reciprocal axes of the conventional cell.", "The remaining notes are on the crystal's structure and ground state.", "Without spin–orbit coupling, the gap in r²SCAN of a compound of Pb, Bi or Po can be far wider than the real one, as it is in PbTe and Bi₂Te₃.", "With spin–orbit coupling a gap in r²SCAN is usually too narrow, so it needn't be nearer the real one than the gap without."], "caution": "The crystal's structure or ground state is in some doubt; see the notes after the results.", "values": {"r²SCAN_gap_without_the_coupling_eV": 1.58, "r²SCAN_gap_with_the_coupling_eV": 1.36, "valence_top_at": "near k = (0.15, 0.15, 0)", "conduction_bottom_at": "Γ", "valence_spin_splitting_meV": 0, "valence_spin_splitting_coefficient_α_eV_Å": 0, "conduction_spin_splitting_meV": 0, "conduction_spin_splitting_coefficient_α_eV_Å": 0}, "structure": {"cell": {"a": 6.765, "c": 18.208}, "sites": [["Bi", "4c", 0, 0, 0.146], ["In", "4d", "1/3", "2/3", 0.0199], ["In", "4d", "1/3", "2/3", 0.3154], ["S", "6f", 0.32, 0, 0.25], ["S", "12g", 0.0343, 0.3829, 0.919]], "relaxed_in": "r²SCAN", "starting_structure": "a calculated one from the Alexandria database"}, "ground_state": {"method": "r²SCAN", "program": "dft", "energy_above_hull_meV_per_atom": 54, "magnetic_order": "none"}, "notes_on_the_results": {"notes": ["Without the coupling, neither edge is a threefold level that lies clear of the other bands, so no split-off energy is given.", "The remaining notes are on the crystal's structure and ground state.", "Another structure of this formula, a measured one (COD 2107395) in space group P2_1/m, lies 48 meV per atom below the crystal.", "The ground state's band edges weren't searched for again with spin–orbit coupling, so its gap with that may be too wide."]}, "run_times": {"this_property": ["r²SCAN+SOC single point with band energies (30 atoms, 36 k-points, with a search for the band edges over many further k-points): 34 s on 16 vCPUs (AMD EPYC)."]}}